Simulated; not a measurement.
{"formula": "NH4Sn(HPO4)F", "space_group": "Pnma", "property": "Bader charges", "method": {"name": "r²SCAN+rVV10, with Bader's analysis of the density", "program": "our DFT code", "known_error": "In our tests on over 100 crystals, our DFT code's and VASP's mean charges of an element differed by 0.01 e in the median, and by about 0.3 e at most, in perchlorates, where our DFT code's match a calculation with all the electrons."}, "notes": ["Sites are numbered by element in the order of the structure's list, and are given only where an element's atoms differ by 0.05 e or more.", "A Bader charge is not an oxidation state: in a salt it's usually smaller, and in an alloy it also counts how the atoms share the space.", "Our own script averages the atoms' charges, and gives any maximum of the density on a bond between two like atoms of a non-metal or metalloid to those atoms.", "The values leave out spin–orbit coupling.", "The remaining notes are on the crystal's structure and ground state.", "The gap in r²SCAN+rVV10 is typically 20 to 30% too narrow, by our tests."], "structure": {"cell": {"a": 6.648, "b": 5.277, "c": 14.779}, "sites": [["N", "4c", 0.2024, 0.25, 0.0011], ["H", "4c", 0.0689, 0.25, 0.0365], ["H", "4c", 0.3202, 0.25, 0.0458], ["H", "4c", 0.4541, 0.25, 0.6685], ["H", "8d", 0.2116, 0.0903, 0.9619], ["Sn", "4c", 0.1491, 0.25, 0.2993], ["P", "4c", 0.1246, 0.25, 0.6617], ["O", "4c", 0.1377, 0.25, 0.7646], ["O", "4c", 0.3444, 0.25, 0.6211], ["O", "8d", 0.0186, 0.014, 0.6233], ["F", "4c", 0.3354, 0.25, 0.4105]], "relaxed_in": "r²SCAN+rVV10", "starting_structure": "a measured one from the Crystallography Open Database"}, "values": {"mean_charges_e": {"N": -1.16, "H": 0.54, "Sn": 1.48, "P": 3.87, "O": -1.52, "F": -0.79}, "charges_of_unlike_sites_e": {"H1": 0.52, "H2": 0.51, "H3": 0.67, "H4": 0.5, "O1": -1.56, "O2": -1.48, "O3": -1.52}, "mean_basin_volumes_Å3": {"N": 14.5, "H": 2.2, "Sn": 22.2, "P": 2.8, "O": 15.8, "F": 15.6}}, "ground_state": {"method": "r²SCAN+rVV10", "program": "our DFT code", "energy_above_hull_meV_per_atom": 0, "magnetic_order": "none"}, "run_times": {"this_property": ["Our DFT code, r²SCAN+rVV10 single point with Bader charges (52 atoms, 80 k-points): 56 s on 16 vCPUs (AMD EPYC)."]}}